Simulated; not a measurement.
{"formula": "Hf3Sn", "space_group": "P6_3/mmc", "property": "electric field gradients and quadrupole couplings", "method": {"name": "r²SCAN", "program": "dft", "known_error": "In our tests on 74 crystals, 83 quadrupole couplings of various elements lay typically 10% from the measured ones, and within 25% four times in five, though small ones can be far off."}, "notes": ["The gradients are for atoms at rest. Vzz is the tensor's principal value of largest size. A coupling is the size of eQVzz/h, for the isotope's tabulated quadrupole moment Q (Stone, IAEA, INDC(NDS)-0833, 2021).", "Spin–orbit coupling is left out, which can move the gradients at and beside Hf and Sn. In our tests it moved some heavy elements' by next to nothing, and Bi's in Bi₂Se₃ by over half."], "caution": "Some of these results are doubtful; see the notes after them.", "values": {"sites": {"Hf": {"Vzz_1e21_V_per_m2": -15.4, "asymmetry": 0.56, "Vzz_axis": "at right angles to c", "isotope": "177Hf", "quadrupole_coupling_size_MHz": 1254, "highest_NQR_line_MHz": 260}, "Sn": {"Vzz_1e21_V_per_m2": -2.5, "asymmetry": 0.0}}}, "structure": {"cell": {"a": 6.248, "c": 5.079}, "sites": [["Hf", "6h", 0.8334, 0.6668, 0.25], ["Sn", "2c", "1/3", "2/3", 0.25]], "relaxed_in": "r²SCAN", "starting_structure": "a calculated one from the Alexandria database"}, "ground_state": {"method": "r²SCAN", "program": "dft", "energy_above_hull_meV_per_atom": 36, "magnetic_order": "none"}, "notes_on_the_results": {"notes": ["At Sn, a coarser mesh of k-points may change the gradient by up to a quarter, or by 0.04 × 10²¹ V/m² where it is small.", "The remaining notes are on the crystal's structure and ground state.", "Another structure of this formula, one from the Materials Project in space group I4/mmm, lies 22 meV per atom below the crystal."]}, "run_times": {"this_property": ["r²SCAN single point with electric field gradients (8 atoms, 2,704 k-points): 25 s on 16 vCPUs (Intel Xeon).", "r²SCAN single point with electric field gradients (8 atoms, 1,300 k-points): 43 s on 4 vCPUs (Intel Xeon).", "Together these used 9.5 vCPU-minutes."]}}